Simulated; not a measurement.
{"title": "Co-reactant's ligand exchange, on α-cristobalite SiO₂(101) with 4.9 single silanols per nm²: first ScCp₃ binds at O–H and loses Cp as CpH; and in this step H₂O replaces the grafted group's Cp with OH, releasing CpH", "sort": "co-reactant's ligand exchange", "process": "Steps of this sort occur in a co-reactant's half-cycle of atomic layer deposition. These molecules and this surface are one of many combinations that were calculated for comparison, and need not be a working process.", "equation": "O–Sc(C₅H₅)₂* + H₂O → O–Sc(C₅H₅)(OH)* + CpH", "notation": "A star marks what is bound to the surface. The atoms before a grafted atom count the surface's hydrogens that its ligands have taken, and it may be bonded to more. Cp is cyclopentadienyl.", "surface": "α-cristobalite SiO₂(101) with 4.9 single silanols per nm², carrying the product of O–H* + ScCp₃ → O–Sc(C₅H₅)₂* + CpH. Its Sc atom is bonded to one O and one OH of the face's own", "molecules": ["ScCp₃, tris(cyclopentadienyl)scandium", "H₂O, water", "CpH, cyclopentadiene"], "series": [{"series": "on α-cristobalite SiO₂(101) with 4.9 single silanols per nm²: first M(C₅H₅)₃ binds at O–H and loses Cp as CpH; and in this step H₂O replaces the grafted group's Cp with OH, releasing CpH", "what_changes": "the central atom M", "here": "Sc"}, {"series": "on α-cristobalite SiO₂(101) with 4.9 single silanols per nm²: first ScL₃ binds at O–H and loses L as HL; and in this step H₂O replaces the grafted group's L with OH, releasing HL", "what_changes": "the ligand L", "here": "Cp"}, {"series": "on α-cristobalite SiO₂(101) with 4.9 single silanols per nm²: first ScCp₃ binds at O–H and loses Cp as CpH; and in this step H₂O replaces the grafted group's Cp with OH, releasing CpH, with or without a helper, whose own adsorption counts in energies from the gas", "what_changes": "the helping molecule", "here": "none"}], "method": {"slab": "The slab was cut from the bulk crystal, with two sheets of tetrahedra. Its lowest layers are held at the bulk's places, and their cut bonds are capped with H. Its top was annealed with the learned potential PET-MAD-S 1.6, and r²SCAN+rVV10 then chose among several forms. The cell has r²SCAN+rVV10's own lattice constants. For this record DFT relaxed all but the 40 held atoms of the slab's 132 (ScSi₃₂C₁₀H₂₅O₆₄), in a periodic cell of 12.86 by 12.86 Å at 99° (1.63 nm²) that is 25 Å high. Any DFT that went into making the slab beforehand, as for its lattice constants, was done in our DFT code, another plane-wave PAW code.", "dft": "Plane-wave PAW DFT in VASP 6.6.1, with a cutoff of 500 eV, the Γ point alone, Gaussian smearing of 0.01 eV and a dipole correction. Each gas is one molecule in a box, at the same cutoff. The PAW datasets are VASP's C_GW_new, H_GW, O_GW_new, Sc_sv_GW and Si, whose projectors are applied in real space on slabs. Structures were converged on r²SCAN+rVV10's own forces, to 0.03 eV/Å unless a doubt says otherwise, by our optimiser, in which a learned potential only chooses the next point. Each energy is then a single point from a fresh start, with its total moment held at a whole number. Where a closed shell on a slab had orbitals that polarise easily, or a narrow gap, a start with opposed moments was tried too, and a triplet if that won, if the gap was narrow or, in r²SCAN+rVV10, if one atom had filled and empty levels close together. A molecule with a small gap was tried at other total moments. Other methods began from r²SCAN+rVV10's moments, and on a slab kept an open shell's total. The lowest state is given, and that search can miss a lower one. The values in HSE06-D3(BJ), rev-vdW-DF2 and RPBE are such single points on r²SCAN+rVV10's structures, and not those methods' own minima or saddles. RPBE has no dispersion term, so can put a state that dispersion binds, as it does a large adsorbed molecule, far too high. Short launches in RPBE start each run, seed its spins, and print the charges of r²SCAN+rVV10's orbitals, which they then hold still. Their energies and forces, of which VASP can warn, aren't used.", "search": "Paths were searched with the potential PET-MAD (PET-MAD-S 1.6, learned from r²SCAN without spin), with D3(BJ) added. From 12 choices of reacting atoms it relaxed 224 poses with the bonds half made, tried to climb from 33 of them to saddles, and drove the bonds from 20 other starts, and found 35 paths, repeats included. The choices were of these sorts: at the grafted Sc, with the molecule's hydrogen going straight to the C₅H₅; at the grafted Sc, with the molecule's proton passed on by an OH bonded to one Si; at the grafted Sc, with the molecule's proton passed on by an OH bonded to one Sc and one Si. A second learned potential made 178 further searches for saddles and relaxed 200 poses of the adsorbed gas. The path that is given began as the second potential's proposal. 9 of the lowest paths were then tried in DFT. The record gives one that runs downhill from the gas if there is one, and otherwise the lowest, preferring those without side reactions. Each saddle has a negative curvature in DFT, and was followed down on both sides. A lower path, or another reaction altogether, may exist. Any barrier between the gas and the path's start wasn't searched for in DFT.", "clusters": "A value “on a cluster” is the slab's in HSE06-D3(BJ), plus the named method's less HSE06-D3(BJ)'s on C10H21O6ScSi3, which is cut from each structure around the reacting atoms, with H on its 8 cut bonds. A gas is its own cluster. Those runs are PySCF's, all-electron and scalar-relativistic (X2C), with density fitting and no counterpoise correction. The functionals are in x2c-TZVPPall with added diffuse functions, and the VV10 and rVV10 terms are evaluated on densities that were converged without them. Whatever the cluster leaves out, such as most of a molecule's binding by dispersion, stays the hybrid's. As a test of the cut, the change from r²SCAN+rVV10 to HSE06-D3(BJ) in the barrier differs by 0.05 eV between cluster and slab, or 5% of that value. In six other cases, ωB97M-V's values on a cluster lay a mean 0.07 eV (6%) from its values on the whole slab in our DFT code, mostly binding more, and 0.19 eV (25%) for one adsorption.", "zero_point_terms": "They are harmonic, from the vibrations of 17 atoms at and around the reacting bonds, with all the others held. Each is for r²SCAN+rVV10's own states, and needn't suit a method whose value is between others. DFT's are from central differences of 0.03 Å, which soften the turning of an X–H, so that a free H₂'s or HF's reads up to about 200i cm⁻¹. "}, "known_errors": ["This sort of step missed our check against measurements. Against 4 measured apparent activation energies, of silanes with silica's OH and of water with Al–CH₃, with zero-point terms added, r²SCAN+rVV10 was off by 0.27 eV on average (31% of their mean size), and too low in 2. On the same structures the error was 0.26 eV (30%) in HSE06-D3(BJ), 0.28 eV (33%) in rev-vdW-DF2, 0.48 eV (56%) in RPBE. Of 5 differences over 0.3 eV between those cases, r²SCAN+rVV10 had the right sign in 3, and was off by 0.45 eV (55%) on average. One reference was measured in supercritical CO₂, and one is our slope through two measured rates. No barrier of a metal precursor, or on a nitride, was checked. As a rough test of energies, one molecule's ligand exchanges in r²SCAN+rVV10 released this share of a whole cycle's measured heat, which includes the film's condensation: 72% for Al₂O₃. These checks, and any counts of repeated searches, are from calculations in our DFT code, another code. On our DFT code's structures for 81 cases, VASP's barriers and energies differed from that code's by a mean 0.016 eV in r²SCAN+rVV10 (1.4% of their mean size), by 0.009 eV or less in HSE06-D3(BJ) and RPBE (under 1%), and by 0.031 eV in rev-vdW-DF2 (3%). In the 38 quickest of 64 cases that were repeated whole, r²SCAN+rVV10's values differed by a median 0.013 eV (1%). But three of those searches ended with another path or site, and had values up to fourfold, or 1.5 eV, apart.", "In 97 random steps of this kind, searched with one potential, a second search with twice the tries found a path more than 0.1 eV lower, or one with no barrier, in 16, where barriers averaged 0.9 eV. Three slower ones hadn't ended, and neither search can find a mechanism that wasn't among its routes.", "In our DFT code, a finer k-mesh moved barriers and reaction energies by under 0.01 eV on average (under 1%), and by 0.17 eV at most.", "Energies are electronic ones, extrapolated to no smearing, with no zero-point, thermal or entropy terms and no spin–orbit coupling. They hold for this slab and coverage, and the slab's size wasn't varied for this case."], "doubts": ["Some of these results are doubtful; see the notes after them."], "reacting_bonds": {"site_and_mechanism": "at the grafted Sc, with the molecule's proton passed on by an OH bonded to one Sc and one Si", "bonds_to_form": ["Sc112–O133", "H134–O104", "H108–C123"], "bonds_to_break": ["O133–H134", "O104–H108"], "bonds_free_to_break_or_stay": ["Sc112–C123", "Sc112–C124", "Sc112–C125", "Sc112–C126", "Sc112–C127"]}, "outcome": "One saddle was found on the path. The path's largest rise is from the path's start to the products apart.", "values": [{"quantity": "barrier", "definition": "The energy of the saddle less that of the path's start.", "eV": {"r²SCAN+rVV10": 1.02, "HSE06-D3(BJ)": 1.1, "rev-vdW-DF2": 0.89, "RPBE": 0.97, "ωB97M-V on a cluster": 1.31}, "agreement": "The slab's 3 methods with dispersion span 0.21 eV, or 21% of r²SCAN+rVV10's value.", "zero_point_term_to_add_eV": {"r²SCAN+rVV10": -0.16}}, {"quantity": "saddle's energy from the gas", "definition": "The energy of the saddle less that of the reactants apart. It's negative where the saddle lies below the gas's level.", "eV": {"r²SCAN+rVV10": -0.1, "HSE06-D3(BJ)": -0.01, "rev-vdW-DF2": -0.12, "RPBE": 0.08, "ωB97M-V on a cluster": 0.21}, "agreement": "The slab's 3 methods with dispersion agree on the sign, and span 0.11 eV. RPBE, without dispersion, has the opposite sign to r²SCAN+rVV10. ωB97M-V on a cluster has the opposite sign to r²SCAN+rVV10.", "zero_point_term_to_add_eV": {"r²SCAN+rVV10": -0.07}}, {"quantity": "reverse barrier", "definition": "The energy of the saddle less that of the path's end.", "eV": {"r²SCAN+rVV10": 0.44, "HSE06-D3(BJ)": 0.45, "rev-vdW-DF2": 0.39, "RPBE": 0.44, "ωB97M-V on a cluster": 0.66}, "agreement": "The slab's 3 methods with dispersion span 0.06 eV, or 14% of r²SCAN+rVV10's value.", "zero_point_term_to_add_eV": {"r²SCAN+rVV10": -0.11}}, {"quantity": "largest rise", "definition": "Each method's own largest rise from one state to a later one, between the reactants and the products, among the states that it calculated. In r²SCAN+rVV10 it's from the path's start to the products apart.", "eV": {"r²SCAN+rVV10": 1.49, "HSE06-D3(BJ)": 1.37, "rev-vdW-DF2": 1.28, "RPBE": 0.97, "ωB97M-V on a cluster": 1.44}, "agreement": "The slab's 3 methods with dispersion span 0.21 eV, or 14% of r²SCAN+rVV10's value.", "zero_point_term_to_add_eV": {"r²SCAN+rVV10": -0.09}}, {"quantity": "adsorption energy", "definition": "The energy of the path's start less that of the reactants apart. It's negative where the gas binds. The value includes a change of the surface's own, in which O104–Sc112 parted. Only places near the reacting sites were searched.", "eV": {"r²SCAN+rVV10": -1.12, "HSE06-D3(BJ)": -1.11, "rev-vdW-DF2": -1.01, "RPBE": -0.89, "ωB97M-V on a cluster": -1.1}, "agreement": "The slab's 3 methods with dispersion agree on the sign, and span 0.11 eV, or 10% of r²SCAN+rVV10's value. RPBE, without dispersion, has the same sign as r²SCAN+rVV10.", "zero_point_term_to_add_eV": {"r²SCAN+rVV10": 0.09}}, {"quantity": "reaction energy", "definition": "The energy of the products apart less that of the reactants apart. It's negative where the step releases energy. The surface after was relaxed from this path's end, and may not be in its lowest form.", "eV": {"r²SCAN+rVV10": 0.37, "HSE06-D3(BJ)": 0.26, "rev-vdW-DF2": 0.27, "RPBE": -0.38, "ωB97M-V on a cluster": 0.35}, "agreement": "The slab's 3 methods with dispersion agree on the sign, and span 0.11 eV, or 30% of r²SCAN+rVV10's value. RPBE, without dispersion, has the opposite sign to r²SCAN+rVV10.", "zero_point_term_to_add_eV": {"r²SCAN+rVV10": 0.0}}, {"quantity": "reaction energy to the lowest product found", "definition": "The same equation's energy, to the lowest product of a separate search over sites and conformers, which a learned potential proposed and DFT relaxed. No path to that product was calculated. This case's series take this value. Its route or site, before it relaxed: at the grafted Sc, with the molecule's hydrogen going straight to the C₅H₅. In it Sc112 is bonded to O98, O133, O104, C113, C117, C114, C116 and C115; O133 is bonded to H135 and Sc112.", "eV": {"r²SCAN+rVV10": -0.41, "HSE06-D3(BJ)": -0.46, "rev-vdW-DF2": -0.49, "RPBE": -1.3}, "agreement": "The slab's 3 methods with dispersion agree on the sign, and span 0.08 eV, or 20% of r²SCAN+rVV10's value. RPBE, without dispersion, has the same sign as r²SCAN+rVV10."}, {"quantity": "reaction energy before anything leaves", "definition": "The energy of the path's end less that of the reactants apart.", "eV": {"r²SCAN+rVV10": -0.54, "HSE06-D3(BJ)": -0.47, "rev-vdW-DF2": -0.51, "RPBE": -0.36, "ωB97M-V on a cluster": -0.45}, "agreement": "The slab's 3 methods with dispersion agree on the sign, and span 0.07 eV, or 13% of r²SCAN+rVV10's value. RPBE, without dispersion, has the same sign as r²SCAN+rVV10.", "zero_point_term_to_add_eV": {"r²SCAN+rVV10": 0.04}}, {"quantity": "desorption energy of what leaves", "definition": "The energy of the products apart less that of the path's end. It includes the surface's relaxation afterwards, and no barrier to it was searched for.", "eV": {"r²SCAN+rVV10": 0.91, "HSE06-D3(BJ)": 0.73, "rev-vdW-DF2": 0.78, "RPBE": -0.03, "ωB97M-V on a cluster": 0.79}, "agreement": "The slab's 3 methods with dispersion agree on the sign, and span 0.18 eV, or 20% of r²SCAN+rVV10's value.", "zero_point_term_to_add_eV": {"r²SCAN+rVV10": -0.04}}], "rate_constants": {"about": "log₁₀ of rates in s⁻¹ over one saddle at one site, by harmonic transition-state theory. Each takes its method's energies, and r²SCAN+rVV10's quantum vibrations of the atoms that the zero-point terms cover, with those under 50 cm⁻¹ raised to that. The spread is that of the methods with dispersion. It isn't the whole error, since tunnelling, other paths, anharmonic motion and the other atoms' entropy are left out. None is given where a barrier is too low for the theory, or from a molecule that the method binds by under 3kT. They haven't been checked against measurements, and aren't rates of growth or etching.", "tables": [{"of": "From the gas over the saddle. It's for a free site and an ideal gas at 1 Torr, and holds while adsorbed molecules mostly desorb again. None is given where they would mostly fill the site. The products lie above this saddle, so the whole step can be far slower.", "rates": [{"celsius": 300, "log10_per_second": {"r²SCAN+rVV10": 3.7, "HSE06-D3(BJ)": 3.0, "rev-vdW-DF2": 3.9, "RPBE": 2.1, "ωB97M-V on a cluster": 1.0}, "spread_in_decades": 2.9}, {"celsius": 400, "log10_per_second": {"r²SCAN+rVV10": 3.5, "HSE06-D3(BJ)": 2.8, "rev-vdW-DF2": 3.6, "RPBE": 2.1, "ωB97M-V on a cluster": 1.2}, "spread_in_decades": 2.4}]}, {"of": "From the path's start over the saddle. The molecule can desorb instead, so this doesn't rank gases by how readily they react. The products lie above this saddle, so the whole step can be far slower.", "rates": [{"celsius": 100, "log10_per_second": {"r²SCAN+rVV10": 0.4, "HSE06-D3(BJ)": -0.6, "rev-vdW-DF2": 2.2, "RPBE": 1.1, "ωB97M-V on a cluster": -3.4}, "spread_in_decades": 5.6}, {"celsius": 200, "log10_per_second": {"r²SCAN+rVV10": 2.8, "HSE06-D3(BJ)": 2.0, "rev-vdW-DF2": 4.2, "RPBE": 3.3, "ωB97M-V on a cluster": -0.2}, "spread_in_decades": 4.4}, {"celsius": 300, "log10_per_second": {"r²SCAN+rVV10": 4.4, "HSE06-D3(BJ)": 3.7, "rev-vdW-DF2": 5.5, "RPBE": 4.8, "ωB97M-V on a cluster": 1.9}, "spread_in_decades": 3.6}, {"celsius": 400, "log10_per_second": {"r²SCAN+rVV10": 5.5, "HSE06-D3(BJ)": 4.9, "rev-vdW-DF2": 6.4, "RPBE": 5.8, "ωB97M-V on a cluster": 3.3}, "spread_in_decades": 3.1}]}, {"of": "Backwards from the path's end over the saddle. The molecule can desorb instead, so this doesn't rank gases by how readily they react.", "rates": [{"celsius": 100, "log10_per_second": {"r²SCAN+rVV10": 7.5, "HSE06-D3(BJ)": 7.3, "rev-vdW-DF2": 8.2, "RPBE": null, "ωB97M-V on a cluster": 4.5}, "spread_in_decades": 3.7}, {"celsius": 200, "log10_per_second": {"r²SCAN+rVV10": 8.4, "HSE06-D3(BJ)": 8.2, "rev-vdW-DF2": 8.9, "RPBE": null, "ωB97M-V on a cluster": 6.1}, "spread_in_decades": 2.8}, {"celsius": 300, "log10_per_second": {"r²SCAN+rVV10": 9.0, "HSE06-D3(BJ)": 8.8, "rev-vdW-DF2": 9.4, "RPBE": null, "ωB97M-V on a cluster": 7.1}, "spread_in_decades": 2.3}, {"celsius": 400, "log10_per_second": {"r²SCAN+rVV10": 9.4, "HSE06-D3(BJ)": 9.3, "rev-vdW-DF2": 9.8, "RPBE": null, "ωB97M-V on a cluster": 7.8}, "spread_in_decades": 2.0}]}]}, "notes": ["HSE06-D3(BJ)'s exact exchange is on VASP's coarser grid (PRECFOCK = Fast). "], "states": {"about": "All of these are r²SCAN+rVV10's, unless a key names another method. An atom's number is its place in the cell, and a bonded neighbour is any atom within about 1.3 times the sum of the covalent radii, which at a saddle can be a mere contact. Energies count from the surface before the step, with any arriving gas far away. An imaginary wavenumber is from DFT's curvature along a direction that the optimiser's model gave, so its size is roughly a lower limit. Stiff vibrations are the harmonic ones above 1300 cm⁻¹, of the atoms around the reacting bonds alone. A slab's gap and edges are those of the whole thin slab at its k-points, surface states and underside included, so they aren't the material's own. Where a molecule has no bound empty level, its LUMO is a state of its box. The dipole is the whole cell's, and is positive where its positive end is on top. Bader's charges are from VASP's smooth valence density, in basins that critic2 found, and in tests lay up to 0.23 e from those of our DFT code (about 6% of Si's, and 10% of H's). Bader's charges are left out where their basins were doubtful, and on a slab with covalent bonds between like atoms, where their signs can mislead. Hirshfeld's are on another scale, and are usually several times smaller. ", "in_order": [{"state": "the surface before the step", "is": "a minimum", "lengths_Å": {"H108–C123": 3.68, "O104–H108": 0.98, "Sc112–C123": 2.56, "Sc112–C124": 2.54, "Sc112–C125": 2.5, "Sc112–C126": 2.5, "Sc112–C127": 2.53}, "bonded_neighbours_Å": {"O104": "H108 0.98, Si81 1.67, Sc112 2.34", "H108": "O104 0.98", "Sc112": "O98 2.07, O104 2.34, 10 C at 2.49 to 2.56", "C123": "H128 1.08, C127 1.41, C124 1.41, Sc112 2.56", "C124": "H129 1.08, C123 1.41, C125 1.42, Sc112 2.54", "C125": "H130 1.08, C126 1.41, C124 1.42, Sc112 2.50", "C126": "H131 1.08, C125 1.41, C127 1.41, Sc112 2.50", "C127": "H132 1.08, C123 1.41, C126 1.41, Sc112 2.53"}, "hirshfeld_charges_e": {"O104": -0.27, "H108": 0.14, "C123": -0.1, "C124": -0.11, "C125": -0.11, "C126": -0.1, "C127": -0.11}, "gap_eV": {"r²SCAN+rVV10": 3.55, "HSE06-D3(BJ)": 4.5}, "band_edges_from_the_vacuum_eV": {"r²SCAN+rVV10": {"highest_filled": -5.5, "lowest_empty": -1.95}, "HSE06-D3(BJ)": {"highest_filled": -5.9, "lowest_empty": -1.4}}, "dipole_e_Å": 0.03}, {"state": "the arriving gas", "is": "a molecule of H₂O", "lengths_Å": {"O133–H134": 0.96}, "stiff_vibrations_per_cm": [1629, 3778, 3882], "bonded_neighbours_Å": {"O133": "H134 0.96, H135 0.96", "H134": "O133 0.96"}, "bader_charges_e": {"O133": -1.25, "H134": 0.62}, "hirshfeld_charges_e": {"O133": -0.31, "H134": 0.15}, "homo_lumo_gap_eV": {"r²SCAN+rVV10": 7.19, "HSE06-D3(BJ)": 7.95}}, {"state": "the path's start", "is": "a minimum", "energy_eV": -1.12, "lengths_Å": {"Sc112–O133": 2.2, "H134–O104": 1.73, "H108–C123": 3.81, "O133–H134": 0.98, "O104–H108": 0.96, "Sc112–C123": 2.54, "Sc112–C124": 2.53, "Sc112–C125": 2.52, "Sc112–C126": 2.51, "Sc112–C127": 2.53}, "bonded_neighbours_Å": {"O104": "H108 0.96, Si81 1.64", "H108": "O104 0.96", "Sc112": "O98 2.05, O133 2.20, 10 C at 2.50 to 2.54", "C123": "H128 1.08, C127 1.41, C124 1.42, Sc112 2.54", "C124": "H129 1.08, C125 1.41, C123 1.42, Sc112 2.53", "C125": "H130 1.08, C124 1.41, C126 1.41, Sc112 2.52", "C126": "H131 1.08, C127 1.41, C125 1.41, Sc112 2.51", "C127": "H132 1.08, C123 1.41, C126 1.41, Sc112 2.53", "O133": "H135 0.97, H134 0.98, Sc112 2.20", "H134": "O133 0.98"}, "hirshfeld_charges_e": {"O104": -0.23, "H108": 0.19, "C123": -0.11, "C124": -0.11, "C125": -0.11, "C126": -0.11, "C127": -0.1, "O133": -0.27, "H134": 0.12}, "gap_eV": {"r²SCAN+rVV10": 3.84, "HSE06-D3(BJ)": 4.54}, "dipole_e_Å": 0.05, "other_bonds_since_the_reactants": "O104–Sc112 parted"}, {"state": "the saddle", "is": "a saddle", "energy_eV": -0.1, "lengths_Å": {"Sc112–O133": 2.06, "H134–O104": 1.4, "H108–C123": 1.27, "O133–H134": 1.06, "O104–H108": 1.39, "Sc112–C123": 2.96, "Sc112–C124": 2.79, "Sc112–C125": 2.57, "Sc112–C126": 2.64, "Sc112–C127": 2.89}, "angles_deg": {"H134–O133–Sc112": 109, "C123–Sc112–O133": 79, "C124–Sc112–O133": 107, "C125–Sc112–O133": 122, "C126–Sc112–O133": 97, "C127–Sc112–O133": 73, "O133–H134–O104": 167, "H108–O104–H134": 86, "O104–H108–C123": 167, "Sc112–C123–H108": 75}, "imaginary_wavenumber_per_cm": 763, "bonded_neighbours_Å": {"O104": "Si81 1.59", "H108": "C123 1.27", "Sc112": "O98 1.99, O133 2.06, 8 C at 2.47 to 2.79", "C123": "H128 1.10, H108 1.27, C124 1.46, C127 1.46", "C124": "H129 1.08, C125 1.38, C123 1.46, Sc112 2.79", "C125": "H130 1.08, C124 1.38, C126 1.45, Sc112 2.57", "C126": "H131 1.08, C127 1.37, C125 1.45, Sc112 2.64", "C127": "H132 1.08, C126 1.37, C123 1.46", "O133": "H135 0.98, H134 1.06, Sc112 2.06", "H134": "O133 1.06"}, "hirshfeld_charges_e": {"O104": -0.31, "H108": 0.06, "C123": -0.09, "C124": -0.05, "C125": -0.1, "C126": -0.09, "C127": -0.04, "O133": -0.31, "H134": 0.09}, "gap_eV": {"r²SCAN+rVV10": 3.7, "HSE06-D3(BJ)": 4.52}, "dipole_e_Å": 0.58, "other_bonds_since_the_reactants": "O104–Sc112 parted"}, {"state": "the path's end", "is": "a minimum", "energy_eV": -0.54, "lengths_Å": {"Sc112–O133": 1.93, "H134–O104": 1.01, "H108–C123": 1.1, "O133–H134": 1.56, "O104–H108": 2.46, "Sc112–C123": 2.93, "Sc112–C124": 2.85, "Sc112–C125": 2.76, "Sc112–C126": 2.72, "Sc112–C127": 2.8}, "bonded_neighbours_Å": {"O104": "H134 1.01, Si81 1.60", "H108": "C123 1.10", "Sc112": "O133 1.93, O98 2.01, 8 C at 2.46 to 2.80", "C123": "H108 1.10, H128 1.10, C127 1.49, C124 1.50", "C124": "H129 1.08, C125 1.35, C123 1.50", "C125": "H130 1.08, C124 1.35, C126 1.47, Sc112 2.76", "C126": "H131 1.08, C127 1.36, C125 1.47, Sc112 2.72", "C127": "H132 1.08, C126 1.36, C123 1.49, Sc112 2.80", "O133": "H135 0.97, Sc112 1.93", "H134": "O104 1.01"}, "hirshfeld_charges_e": {"O104": -0.31, "H108": 0.05, "C123": -0.07, "C124": -0.04, "C125": -0.05, "C126": -0.06, "C127": -0.02, "O133": -0.41, "H134": 0.09}, "gap_eV": {"r²SCAN+rVV10": 3.25, "HSE06-D3(BJ)": 4.08}, "dipole_e_Å": 0.72, "other_bonds_since_the_reactants": "O104–Sc112 parted"}, {"state": "the surface after the step", "is": "a minimum", "lengths_Å": {"Sc112–O133": 1.9, "H134–O104": 0.99, "O133–H134": 1.63}, "stiff_vibrations_per_cm": [3118, 3623], "bonded_neighbours_Å": {"O104": "H134 0.99, Si81 1.59", "Sc112": "O133 1.90, O98 2.01, O69 2.41, C117 2.45, C116 2.45, C115 2.46, C114 2.47, C113 2.48, Si74 2.81", "O133": "H135 0.97, Sc112 1.90", "H134": "O104 0.99"}, "hirshfeld_charges_e": {"O104": -0.31, "O133": -0.42, "H134": 0.1}, "gap_eV": {"r²SCAN+rVV10": 3.97, "HSE06-D3(BJ)": 4.99}, "band_edges_from_the_vacuum_eV": {"r²SCAN+rVV10": {"highest_filled": -6.36, "lowest_empty": -2.39}, "HSE06-D3(BJ)": {"highest_filled": -6.83, "lowest_empty": -1.85}}, "dipole_e_Å": -0.1, "other_bonds_since_the_reactants": "O69–Sc112 formed, and O104–Sc112 parted"}, {"state": "the leaving gas", "is": "a molecule of C₅H₆", "lengths_Å": {"H108–C123": 1.1}, "bonded_neighbours_Å": {"H108": "C123 1.10", "C123": "H108 1.10, H128 1.10, C124 1.49, C127 1.50", "C124": "H129 1.08, C125 1.35, C123 1.49", "C125": "H130 1.08, C124 1.35, C126 1.46", "C126": "H131 1.08, C127 1.35, C125 1.46", "C127": "H132 1.08, C126 1.35, C123 1.50"}, "hirshfeld_charges_e": {"H108": 0.06, "C123": -0.07, "C124": -0.05, "C125": -0.06, "C126": -0.06, "C127": -0.05}, "homo_lumo_gap_eV": {"r²SCAN+rVV10": 4.14, "HSE06-D3(BJ)": 4.99}}]}, "structures": {"about": "Positions in Å of the reacting groups and the atoms that hold them, with the vacuum along +z. The slab is periodic in its plane, so two bonded atoms may be printed a cell apart. The minima and saddles are r²SCAN+rVV10's.", "the path's start": "Si81 5.10 12.35 12.77; O104 5.01 11.72 14.28; H108 5.78 11.90 14.83; Sc112 1.41 10.62 15.86; C123 2.42 12.90 16.32; C124 1.05 12.98 16.68; C125 0.84 12.13 17.79; C126 2.07 11.51 18.11; C127 3.04 12.00 17.21; H128 2.90 13.43 15.51; H129 0.30 13.60 16.22; H130 -0.10 11.99 18.30; H131 2.24 10.80 18.91; H132 4.09 11.71 17.19; O133 3.40 9.82 15.37; H134 3.98 10.52 14.99; H135 3.64 9.02 14.88", "the saddle": "Si81 5.03 12.36 12.84; O104 4.83 11.70 14.27; H108 4.12 12.31 15.30; Sc112 1.81 10.59 15.70; C123 3.70 12.77 16.41; C124 2.31 13.22 16.50; C125 1.66 12.46 17.46; C126 2.62 11.53 18.03; C127 3.83 11.74 17.43; H128 4.47 13.55 16.35; H129 1.89 14.04 15.95; H130 0.63 12.58 17.77; H131 2.41 10.82 18.81; H132 4.74 11.18 17.62; O133 3.61 9.77 15.15; H134 4.21 10.52 14.68; H135 3.98 8.92 14.84", "the path's end": "Si81 5.07 12.34 12.84; O104 5.02 11.75 14.32; H108 3.03 12.90 15.21; Sc112 1.68 10.45 15.66; C123 2.82 13.08 16.27; C124 1.37 13.10 16.66; C125 1.18 12.25 17.70; C126 2.45 11.59 18.02; C127 3.41 12.05 17.18; H128 3.27 14.07 16.46; H129 0.63 13.75 16.22; H130 0.26 12.10 18.23; H131 2.59 10.85 18.80; H132 4.45 11.75 17.13; O133 3.48 9.90 15.20; H134 4.41 11.00 14.60; H135 3.91 9.09 14.90"}, "notes_on_the_results": {"doubts": ["This path's product lies 0.8 eV above the lowest that was found in r²SCAN+rVV10, so the rise to it is this path's alone, and the step's may be far lower."]}, "run_times": ["search for the lowest product with the learned potential PET-MAD and D3(BJ), 2 runs (135 to 143 atoms): 572 to 583 s each on 16 vCPUs (AMD EPYC).", "first guesses at the step's saddles with the learned potential PET-MAD and D3(BJ), 2 runs (135 to 143 atoms): 447 to 758 s each on 16 vCPUs (AMD EPYC, Intel Xeon).", "relaxations with a learned potential, and not DFT, 3 runs (124 to 135 atoms): 33 to 59 s each on one shared H100.", "checks of the proposed structures with the learned potential PET-MAD and D3(BJ), 3 runs (135 to 143 atoms): 60 to 338 s each on 8 vCPUs (AMD EPYC, Intel Xeon).", "search for the step's paths with the learned potential PET-MAD and D3(BJ) (135 atoms): 8,351 s on 16 vCPUs (AMD EPYC).", "searches for saddles and their ends with a learned potential, and not DFT, 3 runs (135 atoms): 40 to 607 s each on one shared H100.", "single points of a molecule or a capped cluster in HSE06-D3(BJ), ωB97M-V, r²SCAN+rVV10, in a triple-zeta basis, in PySCF, 4 runs (38 to 41 atoms): 405 to 451 s each on 32 vCPUs (AMD EPYC, Intel Xeon).", "single points of a molecule or a capped cluster in HSE06-D3(BJ), ωB97M-V, r²SCAN+rVV10, in a triple-zeta basis, in PySCF, 2 runs (3 to 11 atoms): 15 to 70 s each on 8 vCPUs (AMD EPYC).", "single points of a molecule or a capped cluster in HSE06-D3(BJ), ωB97M-V, r²SCAN+rVV10, in a triple-zeta basis, in PySCF (30 atoms): 443 s on 16 vCPUs (AMD EPYC)."]}